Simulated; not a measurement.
{"formula": "RaTcO3", "space_group": "P6_3/mmc", "property": "relaxed structure and formation energy", "method": {"name": "r²SCAN", "program": "dft", "known_error": "On oxides and halides in our tests, it missed measured formation enthalpies by 0.07 eV per atom and volumes by 1% on average."}, "notes": ["A learned potential took the relaxation's first steps, and DFT finished it. No distortion of lower symmetry was looked for, except any that an order of spins or orbitals brings, so the crystal may be unstable against one.", "The values with spin–orbit coupling rest on a further run, with no atom moved and the spins started along c. All the others leave it out.", "The hull is built from a list of measured and predicted phases of these elements, in the same method. Most of those were relaxed by a learned potential and then loosely by DFT, which in a few left the potential's cell as it was.", "In our tests the cohesive energies of 22 transition metals missed by 0.4 eV per atom on average, and a compound carries its elements' errors in proportion.", "The density takes Tc's mass number as 98.", "A label such as Ra1 counts that element's sites, in the structure's order.", "The formation energy is relative to bcc Ra, hcp Tc and O₂ molecules.", "Nearly all the compounds of Ra from which the hull is built are copies of like elements' compounds, so a missing competing phase is likelier than usual.", "r²SCAN can choose the wrong magnetic order, or give one to a crystal that really has none."], "caution": "Some of these results are doubtful; see the notes after them.", "structure": {"cell": {"a": 5.895, "c": 9.619}, "sites": [["Ra", "2a", 0, 0, 0], ["Ra", "2c", "1/3", "2/3", 0.25], ["Tc", "4f", "1/3", "2/3", 0.6146], ["O", "6g", 0.5, 0, 0], ["O", "6h", 0.818, 0.636, 0.25]], "relaxed_in": "r²SCAN", "before_relaxation": {"source": "a guess, made by putting other elements into another crystal's structure, with its cell estimated from like compounds, by learned potentials and a fit to DFT's volumes", "space_group": "P6_3/mmc", "cell": {"a": 5.874, "c": 9.459}, "sites": [["Ra", "2a", 0, 0, 0], ["Ra", "2c", "1/3", "2/3", 0.25], ["Tc", "4f", "1/3", "2/3", 0.6176], ["O", "6g", 0.5, 0, 0], ["O", "6h", 0.8239, 0.6478, 0.25]]}}, "values": {"formation_energy_eV_per_atom": -2.335, "energy_above_hull_meV_per_atom": 0, "cohesive_energy_eV_per_atom": 5.58, "band_gap_eV": 1.69, "gap_is_direct": false, "least_direct_gap_eV": 1.78, "density_g_per_cm3": 8.53, "volume_Å3_per_atom": 14.47, "magnetic_order": "antiferromagnetic", "kind_of_order_is_decided_in_this_method": true, "net_moment_μB_per_formula_unit": 0.0, "formation_energy_with_spin_orbit_eV_per_atom": -2.332, "band_gap_with_spin_orbit_eV": 1.67, "dimensions_of_bonding": 3, "is_polar": false, "nearest_neighbours_Å": {"Tc–O": 2.02, "Ra–O": 2.95}, "neighbours": {"Ra1": "12 O (6 at 2.95 and 6 at 3.04 Å) [RaO₁₂ cuboctahedron]", "Ra2": "12 O at 2.95 Å [RaO₁₂ anticuboctahedron]", "Tc": "6 O (3 at 2.02 and 3 at 2.03 Å) [TcO₆ octahedron, angles 83 to 93°]", "O1": "2 Tc at 2.03 Å (180° apart) and 4 Ra at 2.95 Å", "O2": "2 Tc at 2.02 Å (80° apart) and 4 Ra (2 at 2.95 and 2 at 3.04 Å)"}, "shortest_distances_of_other_pairs_Å": {"Tc–Tc": 2.6, "Ra–Tc": 3.51}, "lowest_mixture_of_other_formulas": [{"formula": "Ra3Tc2O7", "space_group": "I4/mmm", "share_of_atoms": 0.8, "formation_energy_eV_per_atom": -2.386, "structure_is_by_analogy": true}, {"formula": "TcO2", "space_group": "P2_1/c", "share_of_atoms": 0.2, "formation_energy_eV_per_atom": -1.667, "structure_is_from": "the Materials Project"}], "energy_above_that_mixture_meV_per_atom": -93}, "notes_on_the_results": {"notes": ["Through its 12 O, Ra1 shares faces with 8 Ra and 6 Tc, and corners with 6 Ra and 6 Tc. Through its 12 O, Ra2 shares faces with 6 Ra and 8 Tc, and corners with 12 Ra. Through its 6 O, Tc shares faces with 7 Ra and 1 Tc, and corners with 3 Ra and 3 Tc (Tc–O–Tc 180°).", "Another structure of this formula, one built by analogy with a form of BaTcO₃, in space group P6_3/mmc too, lies 3 meV per atom above the crystal, which counts as a tie, and its volume is about 2% smaller.", "The relaxed crystal is itself among the listed phases, one built by analogy with a form of BaRuO₃.", "Technetium and radium have no stable isotopes, so this crystal is radioactive.", "The band gap is indirect, from H to Γ. The least direct gap lies at a point near k = (0.33, 0, 0). Here k is in the reciprocal axes of the conventional cell.", "Without a U, the gap in r²SCAN of a compound with moments on an open d shell can be several times too narrow."]}, "run_times": {"relaxation_and_ground_state": ["The learned potential PET-MAD, first guess at the structure, which DFT may not use (20 atoms): 14 s on 4 vCPUs (AMD EPYC).", "r²SCAN single point, 10 runs (20 atoms): from 13 s (75 k-points, light settings) to 3.9 min (36 k-points, spin-polarised) on 4 vCPUs (Intel Xeon), summing to 10 min.", "r²SCAN single point, 8 runs (spin-polarised): from 27 s (40 atoms, 54 k-points, light settings) to 2.6 min (20 atoms, 128 k-points) on 16 vCPUs, summing to 8.0 min.", "r²SCAN relaxation, with its SCF unconverged (20 atoms, 196 k-points, spin-polarised): 2.1 min on 16 vCPUs (Intel Xeon).", "r²SCAN relaxation, 9 runs: from 31 s (20 atoms, 75 k-points, 6 steps) to 17 min (20 atoms, 72 k-points, spin-polarised, 17 steps) on 16 vCPUs (Intel Xeon), summing to 58 min.", "r²SCAN single point with band energies, 3 runs (20 atoms, 196 k-points, spin-polarised): from 26 s (bands at 38 k-points) to 81 s (bands at 49 k-points) on 16 vCPUs, summing to 2.9 min.", "r²SCAN single point with band energies (20 atoms, 32 k-points, bands at 12 k-points, spin-polarised): 2.4 min on 4 vCPUs (Intel Xeon).", "r²SCAN+SOC single point with band energies (20 atoms, 32 k-points, bands at 12 k-points): 51 s on 16 vCPUs (AMD EPYC).", "Together these used 20 vCPU-hours."]}}